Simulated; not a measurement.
{"formula": "AgInO2", "space_group": "R-3m", "property": "point defect", "of": {"defect": "Mg on In's site"}, "method": {"name": "HSE06 supercell at one k-point, with the atoms held where r²SCAN left them after a search in PBEsol, and corrected for its size", "program": "VASP 6.6.1, with our DFT code for the band gap and the permittivities, and pydefect 0.10.1 for the correction", "known_error": "Only two deep acceptors' levels were checked, which were 0.06 and 0.13 eV deeper than measured."}, "notes": ["Charges from +1 to −1 were calculated, in a supercell of 64 atoms whose images lie 9.9 Å apart. There, at one k-point, VASP relaxed six defect structures with PBEsol, and then, with r²SCAN, the best at each charge that the defect held. A relaxation stops, often at its first step in the second functional, once it is predicted to gain under 4 meV more in the first or 8 meV in the second, and that gain is counted. One that runs out of steps may have up to 50 meV left. The size correction (after Kumagai and Oba) uses a static permittivity of 7.4 to 9.0 by axis.", "Only the nearest neighbours are listed, so longer bonds may be left out.", "The remaining notes are on the crystal's structure and ground state.", "r²SCAN puts Cu's and Ag's filled d levels too high, so such a compound's gap is typically 0.8 to 1.5 eV too narrow, and can close."], "caution": "Some of these results are doubtful; see the notes after them.", "structure": {"cell": {"a": 3.284, "c": 18.951}, "sites": [["Ag", "3a", 0, 0, 0], ["In", "3b", 0, 0, 0.5], ["O", "6c", 0, 0, 0.11]], "relaxed_in": "r²SCAN", "starting_structure": "a measured one from the Crystallography Open Database"}, "values": {"host_band_gap_eV": 1.62, "stable_charges": [0, -1], "transition_levels": [{"charges": "0/-1", "above_valence_band_eV": null, "below_conduction_band_eV": null}]}, "ground_state": {"method": "r²SCAN", "program": "our DFT code", "energy_above_hull_meV_per_atom": 0, "magnetic_order": "none"}, "notes_on_the_results": {"notes": ["VASP then ran HSE06 on two of the defect's structures and on the perfect cell, with the atoms held. Those are the states that were stable in r²SCAN or might become so, and the hybrid hasn't tested any other charge. The valence-band top is the perfect cell's highest level, moved by r²SCAN's step from its k-point to the true top, and the gap of 1.6 eV is HSE06's by our DFT code.", "A carrier that is widely spread in r²SCAN isn't shown to be localised in the hybrid. In so small a cell its exchange with itself and the size correction then make its level too deep, so that isn't settled. In our tests such acceptors came out 0.15 to 0.35 eV deeper than measured.", "As the Fermi level rises through the gap, the defect's charge goes from 0 to −1. (0/−1) isn't settled, and came out 0.29 eV above the valence-band top and 1.32 eV below the conduction-band bottom. No positive state was found to be stable in the gap.", "Counting from the valence-band top, the study from r²SCAN's energies, in the same gap, has (0/−1) at 0.12 eV.", "At a charge of −1, it has 6 O at 2.12 Å, where In had 6 O at 2.18 Å. At a charge of 0, with one unpaired electron, it has 6 O at 2.13 Å, where In had 6 O at 2.18 Å."]}, "run_times": {"this_property": ["Our DFT code, r²SCAN single point (4 atoms, 196 k-points): 3 s on 4 vCPUs (AMD EPYC).", "Our DFT code, HSE06 single point with band energies (4 atoms, 256 k-points, bands at 3 k-points): 82 s on 16 vCPUs (Intel Xeon).", "Our DFT code, r²SCAN single point with band energies (4 atoms, 432 k-points, bands at 4 k-points): 4 s on 4 vCPUs (Intel Xeon).", "Our DFT code, r²SCAN DFPT Γ-point phonons, permittivity and Born charges with their ground state (4 atoms, 256 k-points, 256-point k-mesh for the field's response in a reduced basis): 5.4 min on 4 vCPUs (Intel Xeon).", "pydefect, finite-size charge corrections, 6 runs: 2 to 3 s each on 4 vCPUs (AMD EPYC), summing to 15 s.", "Its runs, timed or not, include those on the perfect crystal, and the semilocal search for the defect's structures."]}}